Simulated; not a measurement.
{"formula": "Fe(TeO3)F", "space_group": "P2_1/c", "property": "a calculation that gave no result", "of": {"calculation": "magnetocrystalline anisotropy", "settings": {"functional": "r2SCAN", "self-consistent": false}}, "method": {"name": "magnetocrystalline anisotropy, for the crystal as relaxed in r²SCAN+U (U = 2.5 eV on Fe)", "program": "dft"}, "notes": ["The remaining notes are on the crystal's structure and ground state.", "In our tests on oxides, the gap in r²SCAN with a U missed measured ones by 0.5 eV on average, and was about as often too wide as too narrow.", "r²SCAN+U can choose the wrong magnetic order, or give one to a crystal that really has none."], "structure": {"cell": {"a": 5.114, "b": 5.103, "c": 12.835, "beta": 105.42}, "sites": [["Fe", "4e", 0.1102, 0.2458, 0.072], ["Te", "4e", 0.3219, 0.1921, 0.832], ["O", "4e", 0.0762, 0.0787, 0.7031], ["O", "4e", 0.1221, 0.0651, 0.929], ["O", "4e", 0.4565, 0.11, 0.1569], ["F", "4e", 0.2372, 0.5627, 0.0099]], "relaxed_in": "r²SCAN+U (U = 2.5 eV on Fe)", "starting_structure": "a measured one from the Crystallography Open Database"}, "ground_state": {"method": "r²SCAN+U", "program": "dft", "energy_above_hull_meV_per_atom": 0, "magnetic_order": "antiferromagnetic"}, "notes_on_the_results": {"notes": ["The anisotropy is not settled, since spin–orbit coupling cants the spins or mixes the levels too strongly for second variation to hold. Second variation gives K = 0.177 MJ/m³, which isn't given as a value. Spin–orbit coupling is added to the collinear state by second variation. In r²SCAN the spin moments within atomic spheres are Fe ±3.90, O1 ±0.12, O3 ±0.12 μB. This calculation leaves out the U, so its moments and gap differ from the ground state's. Without spin–orbit coupling, and on a rough k-mesh, the gap is about 1.9 eV. The finest k-mesh has 288 points, with 177 empty bands and a smearing of 0.05 eV."]}, "run_times": {"this_calculation": ["r²SCAN single point with force-theorem magnetic anisotropy, 2 runs (24 atoms, 36 k-points, spin-polarised): 88 s and 4.0 min (288-point k-mesh for the non-self-consistent bands) on 16 vCPUs (AMD EPYC).", "pymatgen, Ewald sums of magnetic dipoles: 1 s on 4 vCPUs (AMD EPYC).", "Together these used 88 vCPU-minutes."]}}